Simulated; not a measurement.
{"formula": "Nb2Te3O11", "space_group": "P2_12_12", "property": "shifts of the vibrations at Γ with pressure", "method": {"name": "harmonic modes at Γ, from force constants by perturbation theory in r²SCAN, in cells with 2% less and more volume, with the shape and atoms relaxed", "program": "The DFT code, with our own scripts for the modes and their slopes", "known_error": "In our tests on 14 insulators without moments, half of 62 measured slopes, all under 10 cm⁻¹ per GPa, were met within 0.4, and nine in ten within 1.1."}, "notes": ["A Grüneisen parameter is −d ln ν/d ln V, and a slope is that times the frequency over the bulk modulus, both at zero pressure and 0 K.", "A line whose frequency is imaginary or zero is given no shift.", "Under 50 cm⁻¹ neither a Grüneisen parameter nor a slope counts as a value, since a small error in the forces can change them much.", "In our tests, two codes' Grüneisen parameters differed by up to 0.15 for lines above 170 cm⁻¹, and mostly by up to 0.4 for those from 90 to 150, and none under 90 was compared. For a line near 90 cm⁻¹ that pressure softens fast, they were −5.9 and −4.4.", "Polar modes are taken at their transverse frequencies.", "A negative frequency is an imaginary one.", "Wavevectors q are in the reciprocal axes of the conventional cell.", "The values leave out spin–orbit coupling.", "The remaining notes are on the crystal's structure and ground state.", "In a wide-gap oxide of Ti, V, Nb, Ta, Mo or W, the gap in r²SCAN is typically 0 to 15% below the measured edge of absorption, by our tests."], "caution": "Some of these results are doubtful; see the notes after them.", "values": {"highest_mode_slope_cm-1_per_GPa": 5.0, "highest_mode_gruneisen_parameter": 0.3, "least_gruneisen_parameter_of_modes_from_50_cm-1": -1.3, "modes": [{"frequency_cm-1": -17, "symmetry": "B2", "allowed_in": "Raman and infrared", "gruneisen_parameter": null, "slope_cm-1_per_GPa": null, "kinetic_energy_and_motion": "O 67%, Te 25%"}, {"frequency_cm-1": 46, "symmetry": "B3", "allowed_in": "Raman and infrared", "gruneisen_parameter": null, "slope_cm-1_per_GPa": null, "kinetic_energy_and_motion": "Te 70%, O 24%"}, {"frequency_cm-1": 47, "symmetry": "B2", "allowed_in": "Raman and infrared", "gruneisen_parameter": null, "slope_cm-1_per_GPa": null, "kinetic_energy_and_motion": "Te 53%, O 32%"}, {"frequency_cm-1": 57, "symmetry": "B2", "allowed_in": "Raman and infrared", "gruneisen_parameter": -0.2, "slope_cm-1_per_GPa": -0.2, "kinetic_energy_and_motion": "Te 46%, O 29%, Nb 25%"}, {"frequency_cm-1": 59, "symmetry": "A", "allowed_in": "Raman", "gruneisen_parameter": 1.7, "slope_cm-1_per_GPa": 1.8, "kinetic_energy_and_motion": "Te 57%, O 21%, Nb 21%"}, {"frequency_cm-1": 67, "symmetry": "A", "allowed_in": "Raman", "gruneisen_parameter": -0.1, "slope_cm-1_per_GPa": -0.1, "kinetic_energy_and_motion": "Te 67%, O 23%"}, {"frequency_cm-1": 76, "symmetry": "B1", "allowed_in": "Raman and infrared", "gruneisen_parameter": -0.9, "slope_cm-1_per_GPa": -1.2, "kinetic_energy_and_motion": "Te 50%, O 35%, Nb 15%"}, {"frequency_cm-1": 79, "symmetry": "B3", "allowed_in": "Raman and infrared", "gruneisen_parameter": -0.3, "slope_cm-1_per_GPa": -0.4, "kinetic_energy_and_motion": "Te 68%, O 21%"}, {"frequency_cm-1": 89, "symmetry": "B3", "allowed_in": "Raman and infrared", "gruneisen_parameter": -0.3, "slope_cm-1_per_GPa": -0.5, "kinetic_energy_and_motion": "Nb 41%, O 40%, Te 19%"}, {"frequency_cm-1": 93, "symmetry": "B3", "allowed_in": "Raman and infrared", "gruneisen_parameter": -0.3, "slope_cm-1_per_GPa": -0.5, "kinetic_energy_and_motion": "Te 48%, O 41%"}, {"frequency_cm-1": 98, "symmetry": "A", "allowed_in": "Raman", "gruneisen_parameter": 0.0, "slope_cm-1_per_GPa": -0.1, "kinetic_energy_and_motion": "Te 61%, O 21%, Nb 17%"}, {"frequency_cm-1": 100, "symmetry": "A", "allowed_in": "Raman", "gruneisen_parameter": -1.3, "slope_cm-1_per_GPa": -2.2, "kinetic_energy_and_motion": "O 57%, Te 38%"}, {"frequency_cm-1": 107, "symmetry": "B2", "allowed_in": "Raman and infrared", "gruneisen_parameter": 0.4, "slope_cm-1_per_GPa": 0.8, "kinetic_energy_and_motion": "Nb 38%, Te 37%, O 25%"}, {"frequency_cm-1": 109, "symmetry": "B1", "allowed_in": "Raman and infrared", "gruneisen_parameter": -0.1, "slope_cm-1_per_GPa": -0.3, "kinetic_energy_and_motion": "O 49%, Te 38%"}, {"frequency_cm-1": 116, "symmetry": "B1", "allowed_in": "Raman and infrared", "gruneisen_parameter": 0.0, "slope_cm-1_per_GPa": 0.0, "kinetic_energy_and_motion": "Te 57%, O 27%, Nb 16%"}, {"frequency_cm-1": 125, "symmetry": "B3", "allowed_in": "Raman and infrared", "gruneisen_parameter": -0.2, "slope_cm-1_per_GPa": -0.5, "kinetic_energy_and_motion": "O 51%, Te 27%, Nb 22%"}, {"frequency_cm-1": 131, "symmetry": "B2", "allowed_in": "Raman and infrared", "gruneisen_parameter": -0.9, "slope_cm-1_per_GPa": -2.1, "kinetic_energy_and_motion": "O 43%, Te 34%, Nb 22%"}, {"frequency_cm-1": 138, "symmetry": "B1", "allowed_in": "Raman and infrared", "gruneisen_parameter": -0.1, "slope_cm-1_per_GPa": -0.1, "kinetic_energy_and_motion": "Te 51%, O 32%, Nb 17%"}, {"frequency_cm-1": 142, "symmetry": "A", "allowed_in": "Raman", "gruneisen_parameter": 0.0, "slope_cm-1_per_GPa": 0.1, "kinetic_energy_and_motion": "O 42%, Nb 37%, Te 21%"}, {"frequency_cm-1": 146, "symmetry": "B3", "allowed_in": "Raman and infrared", "gruneisen_parameter": -0.6, "slope_cm-1_per_GPa": -1.6, "kinetic_energy_and_motion": "O 47%, Te 31%, Nb 22%"}, {"frequency_cm-1": 146, "symmetry": "B2", "allowed_in": "Raman and infrared", "gruneisen_parameter": -0.1, "slope_cm-1_per_GPa": -0.4, "kinetic_energy_and_motion": "Te 58%, O 33%"}, {"frequency_cm-1": 161, "symmetry": "B1", "allowed_in": "Raman and infrared", "gruneisen_parameter": 0.2, "slope_cm-1_per_GPa": 0.7, "kinetic_energy_and_motion": "O 43%, Te 34%, Nb 22%"}, {"frequency_cm-1": 161, "symmetry": "B2", "allowed_in": "Raman and infrared", "gruneisen_parameter": 0.5, "slope_cm-1_per_GPa": 1.4, "kinetic_energy_and_motion": "O 52%, Te 31%, Nb 17%"}, {"frequency_cm-1": 162, "symmetry": "A", "allowed_in": "Raman", "gruneisen_parameter": 0.2, "slope_cm-1_per_GPa": 0.5, "kinetic_energy_and_motion": "Te 46%, O 43%"}, {"frequency_cm-1": 164, "symmetry": "B3", "allowed_in": "Raman and infrared", "gruneisen_parameter": 0.2, "slope_cm-1_per_GPa": 0.7, "kinetic_energy_and_motion": "Te 39%, Nb 38%, O 23%"}, {"frequency_cm-1": 170, "symmetry": "B1", "allowed_in": "Raman and infrared", "gruneisen_parameter": 0.94, "slope_cm-1_per_GPa": 2.8, "kinetic_energy_and_motion": "O 85%"}, {"frequency_cm-1": 190, "symmetry": "A", "allowed_in": "Raman", "gruneisen_parameter": 0.73, "slope_cm-1_per_GPa": 2.5, "kinetic_energy_and_motion": "O 70%, Nb 22%"}, {"frequency_cm-1": 193, "symmetry": "B2", "allowed_in": "Raman and infrared", "gruneisen_parameter": 0.1, "slope_cm-1_per_GPa": 0.3, "kinetic_energy_and_motion": "O 63%, Te 27%"}, {"frequency_cm-1": 203, "symmetry": "B3", "allowed_in": "Raman and infrared", "gruneisen_parameter": 0.47, "slope_cm-1_per_GPa": 1.7, "kinetic_energy_and_motion": "O 77%"}, {"frequency_cm-1": 207, "symmetry": "B2", "allowed_in": "Raman and infrared", "gruneisen_parameter": -0.47, "slope_cm-1_per_GPa": -1.7, "kinetic_energy_and_motion": "O 65%, Nb 24%"}, {"frequency_cm-1": 209, "symmetry": "B1", "allowed_in": "Raman and infrared", "gruneisen_parameter": -0.27, "slope_cm-1_per_GPa": -1.0, "kinetic_energy_and_motion": "O 62%, Nb 31%"}, {"frequency_cm-1": 211, "symmetry": "B3", "allowed_in": "Raman and infrared", "gruneisen_parameter": 0.23, "slope_cm-1_per_GPa": 0.9, "kinetic_energy_and_motion": "O 67%, Te 21%"}, {"frequency_cm-1": 214, "symmetry": "B3", "allowed_in": "Raman and infrared", "gruneisen_parameter": -0.56, "slope_cm-1_per_GPa": -2.1, "kinetic_energy_and_motion": "O 86%"}, {"frequency_cm-1": 214, "symmetry": "A", "allowed_in": "Raman", "gruneisen_parameter": 0.32, "slope_cm-1_per_GPa": 1.2, "kinetic_energy_and_motion": "O 60%, Te 21%, Nb 18%"}, {"frequency_cm-1": 224, "symmetry": "B2", "allowed_in": "Raman and infrared", "gruneisen_parameter": -0.04, "slope_cm-1_per_GPa": -0.2, "kinetic_energy_and_motion": "O 82%"}, {"frequency_cm-1": 226, "symmetry": "A", "allowed_in": "Raman", "gruneisen_parameter": 0.81, "slope_cm-1_per_GPa": 3.2, "kinetic_energy_and_motion": "O 86%"}, {"frequency_cm-1": 229, "symmetry": "B1", "allowed_in": "Raman and infrared", "gruneisen_parameter": 1.0, "slope_cm-1_per_GPa": 4.1, "kinetic_energy_and_motion": "O 60%, Te 29%"}, {"frequency_cm-1": 243, "symmetry": "B2", "allowed_in": "Raman and infrared", "gruneisen_parameter": 0.43, "slope_cm-1_per_GPa": 1.8, "kinetic_energy_and_motion": "O 55%, Te 36%"}, {"frequency_cm-1": 251, "symmetry": "B1", "allowed_in": "Raman and infrared", "gruneisen_parameter": -0.29, "slope_cm-1_per_GPa": -1.3, "kinetic_energy_and_motion": "O 91%"}, {"frequency_cm-1": 260, "symmetry": "B3", "allowed_in": "Raman and infrared", "gruneisen_parameter": -0.21, "slope_cm-1_per_GPa": -1.0, "kinetic_energy_and_motion": "O 82%, Te 16%"}, {"frequency_cm-1": 264, "symmetry": "A", "allowed_in": "Raman", "gruneisen_parameter": -0.1, "slope_cm-1_per_GPa": -0.5, "kinetic_energy_and_motion": "O 85%"}, {"frequency_cm-1": 275, "symmetry": "A", "allowed_in": "Raman", "gruneisen_parameter": -0.39, "slope_cm-1_per_GPa": -1.9, "kinetic_energy_and_motion": "O 97%"}, {"frequency_cm-1": 277, "symmetry": "B2", "allowed_in": "Raman and infrared", "gruneisen_parameter": -0.12, "slope_cm-1_per_GPa": -0.6, "kinetic_energy_and_motion": "O 73%, Nb 22%"}, {"frequency_cm-1": 277, "symmetry": "B1", "allowed_in": "Raman and infrared", "gruneisen_parameter": 0.41, "slope_cm-1_per_GPa": 2.0, "kinetic_energy_and_motion": "O 91%"}, {"frequency_cm-1": 281, "symmetry": "B2", "allowed_in": "Raman and infrared", "gruneisen_parameter": 0.28, "slope_cm-1_per_GPa": 1.4, "kinetic_energy_and_motion": "O 85%"}, {"frequency_cm-1": 283, "symmetry": "B3", "allowed_in": "Raman and infrared", "gruneisen_parameter": 0.26, "slope_cm-1_per_GPa": 1.3, "kinetic_energy_and_motion": "O 85%"}, {"frequency_cm-1": 294, "symmetry": "A", "allowed_in": "Raman", "gruneisen_parameter": -0.26, "slope_cm-1_per_GPa": -1.4, "kinetic_energy_and_motion": "O 87%"}, {"frequency_cm-1": 298, "symmetry": "B1", "allowed_in": "Raman and infrared", "gruneisen_parameter": -0.4, "slope_cm-1_per_GPa": -2.1, "kinetic_energy_and_motion": "O 86%"}, {"frequency_cm-1": 301, "symmetry": "A", "allowed_in": "Raman", "gruneisen_parameter": -0.3, "slope_cm-1_per_GPa": -1.6, "kinetic_energy_and_motion": "O 86%"}, {"frequency_cm-1": 302, "symmetry": "B1", "allowed_in": "Raman and infrared", "gruneisen_parameter": -0.42, "slope_cm-1_per_GPa": -2.2, "kinetic_energy_and_motion": "O 84%, Nb 15%"}, {"frequency_cm-1": 302, "symmetry": "B3", "allowed_in": "Raman and infrared", "gruneisen_parameter": 0.47, "slope_cm-1_per_GPa": 2.5, "kinetic_energy_and_motion": "O 64%, Nb 24%"}, {"frequency_cm-1": 318, "symmetry": "A", "allowed_in": "Raman", "gruneisen_parameter": 0.38, "slope_cm-1_per_GPa": 2.1, "kinetic_energy_and_motion": "O 56%, Nb 38%"}, {"frequency_cm-1": 330, "symmetry": "B2", "allowed_in": "Raman and infrared", "gruneisen_parameter": 0.7, "slope_cm-1_per_GPa": 4.1, "kinetic_energy_and_motion": "O 87%"}, {"frequency_cm-1": 336, "symmetry": "B3", "allowed_in": "Raman and infrared", "gruneisen_parameter": 0.44, "slope_cm-1_per_GPa": 2.6, "kinetic_energy_and_motion": "O 88%"}, {"frequency_cm-1": 346, "symmetry": "B1", "allowed_in": "Raman and infrared", "gruneisen_parameter": 0.61, "slope_cm-1_per_GPa": 3.8, "kinetic_energy_and_motion": "O 72%, Nb 19%"}, {"frequency_cm-1": 348, "symmetry": "B2", "allowed_in": "Raman and infrared", "gruneisen_parameter": 0.12, "slope_cm-1_per_GPa": 0.7, "kinetic_energy_and_motion": "O 93%"}, {"frequency_cm-1": 352, "symmetry": "B3", "allowed_in": "Raman and infrared", "gruneisen_parameter": 0.35, "slope_cm-1_per_GPa": 2.2, "kinetic_energy_and_motion": "O 95%"}, {"frequency_cm-1": 353, "symmetry": "A", "allowed_in": "Raman", "gruneisen_parameter": 0.54, "slope_cm-1_per_GPa": 3.4, "kinetic_energy_and_motion": "O 87%"}, {"frequency_cm-1": 360, "symmetry": "B3", "allowed_in": "Raman and infrared", "gruneisen_parameter": 0.92, "slope_cm-1_per_GPa": 5.9, "kinetic_energy_and_motion": "O 88%"}, {"frequency_cm-1": 363, "symmetry": "B2", "allowed_in": "Raman and infrared", "gruneisen_parameter": 1.11, "slope_cm-1_per_GPa": 7.2, "kinetic_energy_and_motion": "O 63%, Nb 27%"}, {"frequency_cm-1": 367, "symmetry": "B1", "allowed_in": "Raman and infrared", "gruneisen_parameter": 0.61, "slope_cm-1_per_GPa": 4.0, "kinetic_energy_and_motion": "O 86%"}, {"frequency_cm-1": 374, "symmetry": "B3", "allowed_in": "Raman and infrared", "gruneisen_parameter": 0.31, "slope_cm-1_per_GPa": 2.0, "kinetic_energy_and_motion": "O 68%, Nb 20%"}, {"frequency_cm-1": 382, "symmetry": "B2", "allowed_in": "Raman and infrared", "gruneisen_parameter": 0.44, "slope_cm-1_per_GPa": 3.0, "kinetic_energy_and_motion": "O 85%"}, {"frequency_cm-1": 391, "symmetry": "A", "allowed_in": "Raman", "gruneisen_parameter": 0.49, "slope_cm-1_per_GPa": 3.4, "kinetic_energy_and_motion": "O 68%, Nb 28%"}, {"frequency_cm-1": 410, "symmetry": "B1", "allowed_in": "Raman and infrared", "gruneisen_parameter": 0.33, "slope_cm-1_per_GPa": 2.4, "kinetic_energy_and_motion": "O 62%, Nb 36%"}, {"frequency_cm-1": 435, "symmetry": "A", "allowed_in": "Raman", "gruneisen_parameter": 0.54, "slope_cm-1_per_GPa": 4.2, "kinetic_energy_and_motion": "O 71%, Nb 19%"}, {"frequency_cm-1": 435, "symmetry": "B3", "allowed_in": "Raman and infrared", "gruneisen_parameter": 0.57, "slope_cm-1_per_GPa": 4.4, "kinetic_energy_and_motion": "O 77%"}, {"frequency_cm-1": 436, "symmetry": "B1", "allowed_in": "Raman and infrared", "gruneisen_parameter": 0.68, "slope_cm-1_per_GPa": 5.2, "kinetic_energy_and_motion": "O 75%"}, {"frequency_cm-1": 445, "symmetry": "A", "allowed_in": "Raman", "gruneisen_parameter": 0.62, "slope_cm-1_per_GPa": 4.9, "kinetic_energy_and_motion": "O 71%, Nb 16%"}, {"frequency_cm-1": 454, "symmetry": "B2", "allowed_in": "Raman and infrared", "gruneisen_parameter": 0.59, "slope_cm-1_per_GPa": 4.8, "kinetic_energy_and_motion": "O 87%"}, {"frequency_cm-1": 475, "symmetry": "B1", "allowed_in": "Raman and infrared", "gruneisen_parameter": 0.52, "slope_cm-1_per_GPa": 4.4, "kinetic_energy_and_motion": "O 71%, Nb 22%"}, {"frequency_cm-1": 578, "symmetry": "B3", "allowed_in": "Raman and infrared", "gruneisen_parameter": 0.41, "slope_cm-1_per_GPa": 4.2, "kinetic_energy_and_motion": "O 89%; stretches Te–O"}, {"frequency_cm-1": 581, "symmetry": "B2", "allowed_in": "Raman and infrared", "gruneisen_parameter": 0.28, "slope_cm-1_per_GPa": 2.9, "kinetic_energy_and_motion": "O 87%; stretches Te–O"}, {"frequency_cm-1": 619, "symmetry": "B2", "allowed_in": "Raman and infrared", "gruneisen_parameter": 0.54, "slope_cm-1_per_GPa": 5.9, "kinetic_energy_and_motion": "O 95%; stretches Nb–O"}, {"frequency_cm-1": 639, "symmetry": "B3", "allowed_in": "Raman and infrared", "gruneisen_parameter": 0.3, "slope_cm-1_per_GPa": 3.4, "kinetic_energy_and_motion": "O 94%; stretches Te–O and Nb–O"}, {"frequency_cm-1": 650, "symmetry": "B2", "allowed_in": "Raman and infrared", "gruneisen_parameter": 0.17, "slope_cm-1_per_GPa": 2.0, "kinetic_energy_and_motion": "O 93%; stretches Te–O"}, {"frequency_cm-1": 656, "symmetry": "B1", "allowed_in": "Raman and infrared", "gruneisen_parameter": 0.34, "slope_cm-1_per_GPa": 4.0, "kinetic_energy_and_motion": "O 94%; stretches Te–O"}, {"frequency_cm-1": 656, "symmetry": "A", "allowed_in": "Raman", "gruneisen_parameter": 0.41, "slope_cm-1_per_GPa": 4.8, "kinetic_energy_and_motion": "O 93%; stretches Te–O"}, {"frequency_cm-1": 672, "symmetry": "A", "allowed_in": "Raman", "gruneisen_parameter": 0.1, "slope_cm-1_per_GPa": 1.1, "kinetic_energy_and_motion": "O 92%; stretches Te–O"}, {"frequency_cm-1": 674, "symmetry": "B3", "allowed_in": "Raman and infrared", "gruneisen_parameter": 0.14, "slope_cm-1_per_GPa": 1.7, "kinetic_energy_and_motion": "O 93%; stretches Te–O"}, {"frequency_cm-1": 678, "symmetry": "B3", "allowed_in": "Raman and infrared", "gruneisen_parameter": -0.63, "slope_cm-1_per_GPa": -7.6, "kinetic_energy_and_motion": "O 90%; stretches Nb–O"}, {"frequency_cm-1": 678, "symmetry": "B2", "allowed_in": "Raman and infrared", "gruneisen_parameter": -0.65, "slope_cm-1_per_GPa": -7.8, "kinetic_energy_and_motion": "O 90%; stretches Nb–O"}, {"frequency_cm-1": 681, "symmetry": "A", "allowed_in": "Raman", "gruneisen_parameter": -0.62, "slope_cm-1_per_GPa": -7.5, "kinetic_energy_and_motion": "O 91%; stretches Nb–O"}, {"frequency_cm-1": 681, "symmetry": "B1", "allowed_in": "Raman and infrared", "gruneisen_parameter": -0.58, "slope_cm-1_per_GPa": -7.0, "kinetic_energy_and_motion": "O 91%; stretches Nb–O"}, {"frequency_cm-1": 771, "symmetry": "B1", "allowed_in": "Raman and infrared", "gruneisen_parameter": -0.18, "slope_cm-1_per_GPa": -2.4, "kinetic_energy_and_motion": "O 92%; stretches Te–O"}, {"frequency_cm-1": 803, "symmetry": "B2", "allowed_in": "Raman and infrared", "gruneisen_parameter": 0.09, "slope_cm-1_per_GPa": 1.2, "kinetic_energy_and_motion": "O 95%; stretches Te–O and Nb–O"}, {"frequency_cm-1": 814, "symmetry": "A", "allowed_in": "Raman", "gruneisen_parameter": 0.23, "slope_cm-1_per_GPa": 3.4, "kinetic_energy_and_motion": "O 94%; stretches Te–O"}, {"frequency_cm-1": 819, "symmetry": "B1", "allowed_in": "Raman and infrared", "gruneisen_parameter": 0.24, "slope_cm-1_per_GPa": 3.5, "kinetic_energy_and_motion": "O 94%; stretches Te–O"}, {"frequency_cm-1": 842, "symmetry": "B3", "allowed_in": "Raman and infrared", "gruneisen_parameter": 0.27, "slope_cm-1_per_GPa": 4.0, "kinetic_energy_and_motion": "O 92%; stretches Te–O and Nb–O"}, {"frequency_cm-1": 876, "symmetry": "A", "allowed_in": "Raman", "gruneisen_parameter": 0.17, "slope_cm-1_per_GPa": 2.7, "kinetic_energy_and_motion": "O 96%; stretches Te–O and Nb–O"}, {"frequency_cm-1": 886, "symmetry": "B1", "allowed_in": "Raman and infrared", "gruneisen_parameter": 0.22, "slope_cm-1_per_GPa": 3.5, "kinetic_energy_and_motion": "O 96%; stretches Te–O and Nb–O"}, {"frequency_cm-1": 929, "symmetry": "B2", "allowed_in": "Raman and infrared", "gruneisen_parameter": 0.25, "slope_cm-1_per_GPa": 4.1, "kinetic_energy_and_motion": "O 96%; stretches Nb–O"}, {"frequency_cm-1": 932, "symmetry": "B3", "allowed_in": "Raman and infrared", "gruneisen_parameter": 0.3, "slope_cm-1_per_GPa": 5.0, "kinetic_energy_and_motion": "O 96%; stretches Nb–O"}], "bulk_modulus_GPa": 56, "percent_change_of_axes_for_1_percent_of_volume": {"a": 0.41, "b": 0.13, "c": 0.45}}, "structure": {"cell": {"a": 7.8, "b": 15.764, "c": 4.028}, "sites": [["Nb", "4c", 0.1284, 0.3983, 0.2523], ["Te", "2a", 0, 0, 0.1372], ["Te", "4c", 0.1902, 0.2032, 0.8587], ["O", "2b", 0, 0.5, 0.1959], ["O", "4c", 0.0819, 0.6722, 0.2114], ["O", "4c", 0.1366, 0.1148, 0.1597], ["O", "4c", 0.1461, 0.9563, 0.8063], ["O", "4c", 0.1485, 0.3933, 0.697], ["O", "4c", 0.2486, 0.782, 0.8123]], "relaxed_in": "r²SCAN", "starting_structure": "a measured one from the Crystallography Open Database"}, "ground_state": {"method": "r²SCAN", "program": "dft", "energy_above_hull_meV_per_atom": 0, "magnetic_order": "none"}, "notes_on_the_results": {"notes": ["The lowest frequency is too near zero to tell whether the crystal would distort, since for such a vibration a real one under 60 cm⁻¹ can't be told from an imaginary one.", "Its harmonic spectrum, by frozen waves, has a mode of 44i cm⁻¹ at q = (0, 0, 1/2), so the crystal may distort at 0 K, and all of this is for the undistorted structure."]}, "run_times": {"this_property": ["r²SCAN relaxation in a fixed cell, 8 runs (32 atoms, 80 k-points): from 47 s (4 steps) to 1.8 min (7 steps) on 16 vCPUs (AMD EPYC), summing to 9.7 min.", "r²SCAN DFPT Γ-point phonons with their ground state, 3 runs (32 atoms, 16 k-points): 63 s to 3.1 min each on 16 vCPUs, summing to 6.4 min.", "Together these used 4.3 vCPU-hours."]}}